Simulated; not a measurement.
{"material": "amorphous Si₆₀B₃₂Zr₈ oxide", "family": "silicate glasses and oxynitrides", "design": {"base": "Si", "second": "B", "second_percent": 32, "third": "Zr", "third_percent": 8, "fourth": null, "fourth_percent": 0, "nitrogen": 0}, "nominal_atomic_percent": {"B": 11.27, "O": 64.79, "Si": 21.13, "Zr": 2.82}, "method": "One cell of this glass, which learned potentials quenched from the melt and DFT then relaxed. One cell's values scatter about the glass's. Springs kept the hot anions from pairing. So fast a quench leaves more disorder than a real glass has, and the composition may really crystallise or unmix. VASP then calculated the cells in r²SCAN+rVV10 at one k-point, without spin. A learned potential proposes how the ions follow a strain or a field, and directions in which it slides are pinned. That can leave one cell's modulus a fifth too high. The moduli are Voigt's averages, an upper bound. Neighbours are counted within 1.32 times the cation's usual distance to its three nearest anions, and their means are over the cations. The mean bond length averages each kind of bond's median. The formation energy is from the elements' crystals and molecules, with no correction. The electrons' responses are plain r²SCAN's. The spectrum is of independent electrons on a finer mesh, with the empty bands raised by HSE06's shift. Tauc's line is fitted where α is 30,000 to 100,000 per cm, and no gap is given where it ends well below the cells' lowest transitions. The index is at 633 nm, from ε∞ in a finite field, with that spectrum's dispersion.", "check_against_measurements": {"summary": "Against measurements on dense films and bulk glasses of oxides and oxynitrides, this method's mean error, and its root-mean-square error in a change, were: density 1% low and 5% (45 cases); Young's modulus 18% low and 21% (29 cases); index 1% high and 3% (34 cases); dielectric constant κ 3% low and 37% (76 cases); Tauc gap 13% low and 23% (31 cases, and 1 with no value). Over amorphous materials of all sorts, they were 1% high and 2% for 50 bond lengths, and 1% high and 13% for 53 coordination numbers. No formation energy or thermal conductivity was compared.", "properties": {"density": {"bar": "met", "least_change_taken_as_resolved": "12%"}, "Young's modulus": {"bar": "missed, with an error in a change of 21% (23% among films), against a bar of 11% and 64% for predicting no change", "least_change_taken_as_resolved": "26%"}, "refractive index": {"bar": "missed, with an error in a change of 4.1% among films, against a bar of 3.5% and 19% for predicting no change", "least_change_taken_as_resolved": "7%"}, "dielectric constant κ": {"bar": "missed, with an error in a change of 37% (45% among films), against a bar of 15% and 90% for predicting no change", "least_change_taken_as_resolved": "57%"}, "Tauc gap": {"bar": "missed, with an error in a change of 23%, against a bar of 9% and 39% for predicting no change", "least_change_taken_as_resolved": "26%"}, "mean bond length": {"bar": "missed, with an error in a change of 2.7% among films, against a bar of 2% and 22% for predicting no change", "least_change_taken_as_resolved": "4%"}, "mean coordination number": {"bar": "missed, with an error in a change of 13% (15% among films), against a bar of 10% and 69% for predicting no change", "least_change_taken_as_resolved": "17%"}}}, "atoms_in_the_cell": {"B": 12, "O": 66, "Si": 21, "Zr": 3}, "density_g_per_cm3": 2.304, "youngs_modulus_gpa": 40.884, "mean_coordination": 3.833, "mean_bond_length_angstrom": 1.601, "formation_energy_ev_per_atom": -2.854, "static_dielectric_constant": 4.211, "refractive_index": 1.508, "tauc_gap_ev": 6.415, "bulk_modulus_gpa": 27.189, "shear_modulus_gpa": 16.362, "electronic_dielectric_constant": 2.244, "hse06_gap_between_levels_at_gamma_ev": 5.502, "failures": [], "structure_from_the_learned_potential": {"cubic_cell_side_angstrom": 11.486, "positions_angstrom": {"B": [[2.76, 5.348, 5.142], [2.961, 4.904, 9.168], [5.729, 0.414, 4.647], [10.603, 3.575, 8.075], [10.22, 8.715, 9.299], [4.339, 1.429, 6.518], [6.367, 5.339, 4.304], [8.148, 0.696, 5.054], [8.388, 8.136, 1.195], [8.76, 4.056, 1.176], [0.486, 10.534, 8.4], [2.538, 4.757, 6.812]], "O": [[3.209, 10.989, 11.479], [0.954, 10.987, 1.453], [3.868, 5.976, 9.166], [7.692, 4.433, 0.387], [8.766, 4.291, 2.51], [9.074, 1.698, 5.043], [5.79, 7.464, 8.273], [5.071, 2.563, 6.771], [10.847, 9.768, 8.462], [8.473, 10.912, 5.234], [2.403, 4.064, 5.623], [3.302, 0.969, 7.223], [10.875, 8.537, 10.59], [0.333, 0.41, 8.62], [7.693, 0.254, 1.857], [1.753, 7.289, 11.027], [2.585, 4.586, 10.435], [11.428, 3.086, 9.027], [10.171, 2.739, 7.11], [3.642, 2.821, 0.416], [3.735, 5.714, 1.415], [6.832, 1.135, 4.934], [11.07, 1.431, 10.966], [8.129, 11.346, 10.745], [4.608, 0.544, 5.436], [11.156, 11.013, 3.718], [5.624, 10.602, 0.945], [1.968, 1.993, 10.057], [2.933, 1.059, 2.235], [9.256, 8.189, 2.24], [7.874, 9.28, 0.714], [10.975, 1.615, 2.099], [3.347, 9.83, 2.052], [11.384, 7.023, 1.301], [10.74, 9.38, 5.756], [7.656, 3.362, 6.623], [9.812, 3.457, 0.562], [5.488, 1.651, 1.862], [5.747, 4.688, 5.353], [5.875, 4.743, 7.979], [10.213, 7.486, 8.48], [8.485, 5.855, 9.738], [11.055, 5.924, 10.412], [10.236, 4.888, 8.071], [9.959, 10.811, 1.255], [1.761, 10.042, 5.092], [4.663, 9.519, 7.076], [2.501, 4.284, 8.075], [6.414, 9.98, 9.048], [5.636, 11.128, 3.531], [8.489, 11.3, 8.074], [3.926, 3.484, 2.908], [0.182, 8.468, 3.476], [10.248, 6.23, 3.579], [2.802, 6.052, 6.361], [7.655, 5.768, 4.342], [1.704, 10.084, 8.014], [0.995, 3.303, 0.665], [4.424, 8.438, 11.426], [6.018, 5.937, 10.441], [5.616, 5.558, 3.185], [9.624, 4.231, 5.029], [7.965, 6.948, 0.65], [3.072, 5.757, 3.923], [7.338, 8.882, 6.797], [8.82, 9.11, 9.413]], "Si": [[0.434, 1.648, 9.597], [7.955, 10.491, 9.367], [10.007, 6.056, 9.163], [0.126, 7.245, 11.201], [2.256, 3.118, 11.156], [8.443, 10.801, 0.753], [7.57, 5.824, 11.06], [9.081, 5.157, 3.837], [10.666, 7.506, 2.667], [9.097, 3.02, 5.942], [11.065, 2.467, 0.732], [11.084, 11.477, 2.191], [6.118, 3.791, 6.66], [3.993, 2.238, 1.882], [4.236, 9.86, 0.641], [0.249, 9.717, 4.555], [6.106, 0.167, 2.069], [6.053, 9.015, 7.756], [5.538, 6.035, 8.856], [4.096, 5.095, 2.848], [2.517, 11.146, 1.497]], "Zr": [[2.997, 10.513, 6.611], [9.095, 9.849, 6.796], [3.547, 6.7, 11.256]]}}, "structure_relaxed_by_dft": {"cubic_cell_side_angstrom": 11.388, "positions_angstrom": {"B": [[2.587, 5.603, 5.098], [2.768, 5.004, 9.099], [5.723, 0.262, 4.78], [10.402, 3.345, 7.915], [10.15, 8.501, 9.214], [4.121, 1.461, 6.302], [6.303, 5.48, 4.347], [8.079, 0.315, 5.265], [8.32, 8.069, 1.168], [8.576, 4.049, 1.203], [0.604, 10.311, 8.406], [2.225, 5.03, 6.756]], "O": [[3.253, 11.065, 0.049], [1.043, 11.007, 1.506], [3.743, 6.019, 9.057], [7.548, 4.372, 0.335], [8.444, 4.334, 2.519], [8.645, 1.522, 4.916], [5.695, 7.415, 8.157], [4.796, 2.632, 6.525], [10.876, 9.516, 8.416], [8.752, 10.567, 5.204], [2.029, 4.378, 5.546], [3.112, 0.959, 7.027], [10.704, 8.271, 10.523], [0.453, 0.232, 8.786], [7.785, 0.455, 1.689], [1.745, 7.224, 10.928], [2.53, 4.616, 10.375], [11.296, 2.888, 8.815], [9.873, 2.49, 7.008], [3.639, 2.93, 0.494], [3.745, 5.805, 1.411], [6.73, 0.388, 5.653], [10.954, 1.488, 10.95], [8.185, 11.217, 10.537], [4.443, 0.6, 5.205], [11.072, 10.787, 3.695], [5.681, 10.726, 0.919], [1.958, 2.034, 10.053], [3.008, 1.19, 2.338], [9.22, 8.033, 2.188], [7.822, 9.255, 0.759], [10.842, 1.6, 2.176], [3.469, 9.888, 2.105], [11.241, 6.679, 1.242], [10.828, 8.957, 5.661], [7.406, 3.271, 6.497], [9.714, 3.507, 0.697], [5.554, 1.853, 1.93], [5.601, 4.834, 5.346], [5.702, 4.662, 7.942], [10.124, 7.301, 8.309], [8.394, 5.756, 9.62], [11.026, 5.712, 10.182], [10.047, 4.672, 7.91], [9.974, 10.671, 1.192], [1.835, 9.856, 4.919], [4.725, 9.452, 6.828], [2.152, 4.529, 8.01], [6.417, 9.907, 8.85], [5.912, 11.199, 3.508], [8.608, 11.06, 7.866], [3.946, 3.649, 2.984], [0.291, 8.27, 3.289], [10.178, 6.085, 3.596], [2.661, 6.294, 6.332], [7.618, 5.809, 4.464], [1.795, 9.888, 7.91], [0.987, 3.329, 0.77], [4.453, 8.521, 11.328], [5.893, 5.927, 10.333], [5.603, 5.76, 3.207], [9.441, 4.001, 4.929], [7.847, 6.919, 0.58], [3.041, 5.961, 3.907], [7.362, 8.648, 6.669], [8.758, 8.926, 9.254]], "Si": [[0.453, 1.586, 9.591], [7.973, 10.361, 9.171], [9.904, 5.859, 8.991], [0.134, 6.997, 11.071], [2.241, 3.175, 11.139], [8.459, 10.749, 0.677], [7.456, 5.771, 10.926], [8.946, 5.085, 3.858], [10.603, 7.293, 2.598], [8.823, 2.824, 5.83], [10.954, 2.499, 0.834], [11.018, 11.364, 2.204], [5.903, 3.8, 6.562], [4.035, 2.394, 1.967], [4.307, 9.943, 0.66], [0.325, 9.462, 4.432], [6.218, 0.379, 2.034], [6.065, 8.915, 7.577], [5.4, 6.001, 8.748], [4.088, 5.263, 2.881], [2.6, 11.193, 1.576]], "Zr": [[3.005, 10.376, 6.45], [9.216, 9.428, 6.768], [3.597, 6.773, 11.15]]}}, "run_times": ["melt and quench on the learned potential PET-MAD-S 1.6, 6 runs (97 to 102 atoms): 7,057 to 8,388 s each on 4 vCPUs (AMD EPYC).", "r²SCAN+rVV10 relaxation in VASP, 6 runs (97 to 102 atoms): 224 to 843 s each on 16 vCPUs (AMD EPYC, Intel Xeon).", "r²SCAN response to a field in VASP, 4 runs (97 to 102 atoms): 838 to 1,866 s each on 16 vCPUs (AMD EPYC, Intel Xeon).", "r²SCAN response to a field in VASP (again, by damped steps, as the Born charges had missed their sum rule), 3 runs (97 to 102 atoms): 1,143 to 3,081 s each on 16 vCPUs (AMD EPYC, Intel Xeon).", "r²SCAN+rVV10 force constants in VASP, 4 runs (97 to 102 atoms): 421 to 602 s each on 16 vCPUs (AMD EPYC, Intel Xeon).", "r²SCAN+rVV10 elastic constants in VASP, 6 runs (97 to 102 atoms): 674 to 1,659 s each on 16 vCPUs (AMD EPYC, Intel Xeon).", "HSE06 levels in VASP, 4 runs (97 to 102 atoms): 124 to 231 s each on 16 vCPUs (AMD EPYC, Intel Xeon).", "r²SCAN optical spectrum in VASP, 4 runs (97 to 102 atoms): 427 to 727 s each on 16 vCPUs (AMD EPYC, Intel Xeon)."]}